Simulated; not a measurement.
{"formula": "VMo2NiP4", "space_group": "P-3m1", "property": "magnetocrystalline anisotropy and orbital moments", "method": {"name": "r²SCAN with spin–orbit coupling, in the projected form, by second variation, summed by tetrahedra", "program": "dft", "known_error": "On 20 ferromagnetic metals in our tests, given their measured structures and orders, it had the measured easy direction for 16 and the anisotropy constant within a factor of two for 10, but another order can reverse its sign. r²SCAN has no unique form for spins that can tilt. On 60 random magnets with small cells, in the DFT code but with smearing, older PAW data and coarser k-meshes, the spin–orbit part in its multicollinear form, which we trust less, differed from the projected form's by a median of 21%, and had the other sign for 6. In the projected form, second variation came within 10% of self-consistent runs for 56 of the 58 of those that had both."}, "notes": ["The anisotropy is for 0 K, and includes the dipolar energy. We haven't tested the orbital moments against measurements.", "The remaining notes are on the crystal's structure and ground state.", "r²SCAN can give a metal moments that are too large, or that the real one lacks, and can choose the wrong order."], "structure": {"cell": {"a": 3.274, "c": 11.849}, "sites": [["V", "1a", 0, 0, 0], ["Mo", "2c", 0, 0, 0.2618], ["Ni", "1b", 0, 0, 0.5], ["P", "2d", "1/3", "2/3", 0.1275], ["P", "2d", "1/3", "2/3", 0.3919]], "relaxed_in": "r²SCAN", "starting_structure": "a calculated one from the Open Quantum Materials Database"}, "values": {"anisotropy_constant_MJ_per_m3": 0.039, "anisotropy_energy_meV_per_magnetic_atom": 0.026, "easy_axis": "[0.50 1 0.29]", "hard_axis": "[0.50 1 −0.20]", "direction_is_clear_of_the_k_point_error": true, "orbital_moments_μB": {"spins along [0.50 1 0.29]": {"V": 0.0}, "spins along a": {"V": -0.005}}}, "ground_state": {"method": "r²SCAN", "program": "dft", "energy_above_hull_meV_per_atom": 4, "magnetic_order": "antiferromagnetic"}, "notes_on_the_results": {"notes": ["In the calculated order, spins are opposed in 2/3 of the V–V pairs at 3.27 Å. The real crystal's pattern can be another.", "Spin–orbit coupling is added to the collinear state by second variation. In r²SCAN the spin moments within atomic spheres are V ±0.91 μB.", "The easiest direction is [0.50 1 0.29]. Spins along a cost 0.0265 meV per magnetic atom more, and along [0.50 1 −0.20], the hardest, 0.0427. The barrier between the first two is K = 0.0386 MJ/m³, to within about 0.0063 from the k-points and how they are summed. The order has less symmetry than the crystal, and this is for the domain whose spins are reversed by the shortest step along [110] and kept by that along a.", "In meV per magnetic atom, the energy along a less that along [0.50 1 0.29] is made of +0.0329 from spin–orbit coupling in second variation with smearing, −0.0029 from removing the smearing and −0.0035 from the dipolar fields between the atoms (without a sample's shape). Half the change in each element's spin–orbit energy is V +0.0159, Mo +0.0195, Ni −0.0035, P +0.0005. That splits what two elements cause together equally between them, and would add up to the first part if second order were exact.", "Orbital moments are means over a site's atoms, projected on orthogonalised (Löwdin) atomic orbitals, in second variation, and positive where parallel to the atom's spin.", "The dipolar part is summed over the spin density of the run without spin–orbit coupling. It leaves out each atom's field on itself, taking an atom to be all the points that lie nearest to it. With touching spheres as the atoms, it would be −0.0037 meV per magnetic atom, in place of −0.0035.", "In its projected form, r²SCAN sees the spin density only along the direction that is being tested, so a tilt of the spins away from that direction has no exchange field.", "The finest k-mesh has 1,800 points. The directions' energies are summed on it by tetrahedra, which have no smearing but converge more slowly with the k-mesh. The density, the spin and orbital moments and the elements' shares have a Gaussian smearing of 0.1 eV. The PAW data and the cutoff, of 528 eV, are the defaults of the DFT code."]}, "run_times": {"this_property": ["r²SCAN single point (16 atoms, 225 k-points, spin-polarised): 53 s on 8 vCPUs (Intel Xeon).", "NumPy and SciPy, dipolar sum over the spin density: 8 s on 8 vCPUs (Intel Xeon).", "r²SCAN single point with force-theorem magnetic anisotropy, continued from the converged state (16 atoms, 225 k-points, 1,800-point k-mesh for the non-self-consistent bands, spin-polarised): 10 min on 8 vCPUs (Intel Xeon).", "Together these used 90 vCPU-minutes."]}}